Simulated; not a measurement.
{"formula": "SrCdGeCl6", "space_group": "P4_2nm", "property": "relaxed structure and formation energy", "method": {"name": "r²SCAN+rVV10", "program": "dft"}, "notes": ["A learned potential took the relaxation's first steps, and DFT finished it. No distortion of lower symmetry was looked for, except any that an order of spins or orbitals brings, so the crystal may be unstable against one.", "The hull is built from a list of measured and predicted phases of these elements, in the same method. Most of those were relaxed by a learned potential and then loosely by DFT, which in a few left the potential's cell as it was.", "A label such as Cl1 counts that element's sites, in the structure's order.", "Our list of phases has no other structure of this formula, so none was compared.", "The gap of a halide in r²SCAN+rVV10 is typically 25 to 35% too narrow, by our tests."], "structure": {"cell": {"a": 6.378, "c": 12.302}, "sites": [["Sr", "2a", 0, 0, 0], ["Cd", "2a", 0, 0, 0.3321], ["Ge", "2a", 0, 0, 0.6667], ["Cl", "4c", 0.1837, 0.1837, 0.4992], ["Cl", "4c", 0.2044, 0.2044, 0.1797], ["Cl", "4c", 0.2079, 0.2079, 0.8238]], "relaxed_in": "r²SCAN+rVV10", "before_relaxation": {"source": "a calculated one from the Alexandria database", "space_group": "P4_2nm", "cell": {"a": 6.477, "c": 12.487}, "sites": [["Sr", "2a", 0, 0, 0], ["Cd", "2a", 0, 0, 0.3324], ["Ge", "2a", 0, 0, 0.6684], ["Cl", "4c", 0.1833, 0.1833, 0.4985], ["Cl", "4c", 0.2029, 0.2029, 0.1795], ["Cl", "4c", 0.2039, 0.2039, 0.8226]]}}, "values": {"formation_energy_eV_per_atom": -1.696, "energy_above_hull_meV_per_atom": 78, "cohesive_energy_eV_per_atom": 3.39, "band_gap_eV": 3.48, "gap_is_direct": false, "least_direct_gap_eV": 3.49, "density_g_per_cm3": 3.22, "volume_Å3_per_atom": 27.8, "magnetic_order": "none", "dimensions_of_bonding": 3, "is_polar": true, "nearest_neighbours_Å": {"Cd–Cl": 2.63, "Ge–Cl": 2.64, "Sr–Cl": 2.85}, "neighbours": {"Sr": "6 Cl (2 at 2.85, 2 at 2.87 and 2 at 2.88 Å) [SrCl₆ octahedron, angles 80 to 99°]", "Cd": "6 Cl (2 at 2.63 and 4 at 2.64 Å) [CdCl₆ octahedron, angles 78 to 97°]", "Ge": "6 Cl (2 at 2.64, 2 at 2.67 and 2 at 2.69 Å) [GeCl₆ octahedron, angles 78 to 97°]", "Cl1": "1 Cd at 2.64 Å, 1 Ge at 2.64 Å and 1 Sr at 2.85 Å", "Cl2": "1 Cd at 2.63 Å, 1 Ge at 2.67 Å and 1 Sr at 2.88 Å", "Cl3": "1 Cd at 2.64 Å, 1 Ge at 2.69 Å and 1 Sr at 2.87 Å"}, "lowest_mixture_of_other_formulas": [{"formula": "CdCl2", "space_group": "R-3m", "share_of_atoms": 0.333, "formation_energy_eV_per_atom": -1.429, "structure_is_from": "the Materials Project"}, {"formula": "SrCl2", "space_group": "Pnma", "share_of_atoms": 0.333, "formation_energy_eV_per_atom": -2.932, "structure_is_by_analogy": true}, {"formula": "GeCl4", "space_group": "P2_1/c", "share_of_atoms": 0.278, "formation_energy_eV_per_atom": -1.155, "structure_is_from": "the Materials Project"}, {"formula": "Ge", "share_of_atoms": 0.056}], "energy_above_that_mixture_meV_per_atom": 78}, "notes_on_the_results": {"notes": ["Through its 6 Cl, Sr shares edges with 1 Cd and 1 Ge, and corners with 4 Cd and 4 Ge. Through its 6 Cl, Cd shares edges with 1 Sr and 1 Ge, and corners with 4 Sr and 4 Ge. Through its 6 Cl, Ge shares edges with 1 Sr and 1 Cd, and corners with 4 Sr and 4 Cd.", "The formation energy is relative to fcc Sr (ferromagnetic in r²SCAN+rVV10, unlike the real metal; the moments lower that metal by about 8 meV per Sr atom), hcp Cd, diamond Ge and Cl₂ molecules.", "The SrCl₂ in the mixture lies 9 meV per atom below a measured form, which is in space group Fm-3m (COD 1541509).", "No moments survive from a start with parallel spins.", "The band gap is indirect, from a point near k = (0.31, 0.24, 0.49) to a point near k = (0.28, 0.28, 0.07). At their nearest, the two edges' k-points lie 0.22 Å⁻¹ apart. The least direct gap lies at a point near k = (0.28, 0.28, 0.43). Here k is in the reciprocal axes of the conventional cell."], "on_the_method": {"known_error": "On compounds with a large volume per atom in our tests, it missed measured formation enthalpies by 0.06 eV per atom and volumes by 1.7% on average. Its competing phases and elements may have used any of our builds. Put on one zero, their energies agreed within 0.13 meV per atom in nine of ten, but about one magnetic run in fifty ended in another state."}}, "run_times": {"relaxation_and_ground_state": ["The learned potential PET-MAD, first guess at the structure, which DFT may not use (18 atoms): 10 s on 4 vCPUs (Intel Xeon).", "r²SCAN+rVV10 single point, 2 runs (18 atoms): 37 s (18 k-points, spin-polarised) and 40 s (72 k-points) on 4 vCPUs (Intel Xeon).", "r²SCAN+rVV10 relaxation (18 atoms, 18 k-points, 4 steps): 32 s on 4 vCPUs (Intel Xeon).", "r²SCAN+rVV10 single point with band energies, 3 runs (18 atoms, 18 k-points): from 15 s (bands at 22 k-points) to 17 s (bands at 26 k-points) on 16 vCPUs (Intel Xeon), summing to 48 s.", "Together these used 21 vCPU-minutes."]}}